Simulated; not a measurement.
{"material": "amorphous Hf₆₂Si₃₈ oxynitride with 27% N", "nominal_atomic_percent": {"Hf": 22.45, "N": 17.22, "O": 46.57, "Si": 13.76}, "how_its_cells_were_made": "The learned potential PET-MAD-S 1.6 cooled 6 melts of about 101 atoms (starting temperature 4200 to 4500 K) at 92 to 98 K/ps, with its pressure corrected to DFT's, to 45% of their starting temperature, and then to 300 K in a few ps. VASP, in r²SCAN+rVV10 without spin, then relaxed each glass's atoms and volume at 0 K. Springs kept the hot anions from pairing. So fast a quench leaves more disorder than a real glass has, and the composition may really crystallise or unmix.", "cells": 6, "density": {"method": "The volume that VASP's r²SCAN+rVV10 gave after the learned potential's quench.", "known_error": "It was 4% from the measured density (root mean square) in 45 oxide glasses and dense films.", "g_per_cm3": 7.13}, "thermal_conductivity": {"method": "Calculated by the harmonic theory of Allen and Feldman, in r²SCAN+rVV10 without spin, by our plane-wave PAW DFT code. That relaxed each cell's atoms again at its volume, to 0.003 eV/Å, and found its force constants by perturbation theory, at 500 eV and Γ. They were interpolated to 4×4×4 wavevectors, with the long-ranged forces of the Born charges. A mode's diffusivity sums its couplings to the others by the heat flux, and we gave that sum's delta function a Gaussian's standard deviation of 1.2 to 1.4 meV, which is four spacings of the lower half of the modes. The modes have Bose–Einstein statistics, and the structure is frozen at every temperature. Anharmonicity, the long free paths of sound waves, any electrons' heat and a film's interfaces are left out.", "known_error": "It usually reads low, and it failed its check on films. For about 55 bulk oxide glasses at room temperature, it gave a median 0.8 of the measured value, and 0.65 to 1.1 for eight in ten. About a quarter of those were measured as diffusivities, which we multiplied by our own heat capacities. For 19 oxide and nitride films the median was 0.8 too, but that range was 0.5 to 1.6, and it predicted the changes between one laboratory's films no better than assuming none. In–Zn and In–Ga–Zn oxides read 0.45 to 0.75, and no oxide of Hf or Zr could be checked. Other temperatures are nearly unchecked, and the cold values can be much lower still, as Si₃N₄'s was at 100 K.", "numerical_tests": "In tests on three to fourteen oxide cells each, other k-points, a higher cutoff or HSE06 moved the value at 300 K by under 2%. Twice the atoms moved Al₂O₃'s by 2%, and SiO₂'s by −1 ± 8%. VASP's force constants, with our own sum, agreed within 3% in two cells.", "at_300_k_w_per_m_k": 0.667, "its_standard_error_over_the_cells": 0.01, "by_cell_at_300_k_w_per_m_k": {"1": 0.686, "2": 0.692, "3": 0.689, "4": 0.602, "5": 0.663, "6": 0.67}, "thermal_diffusivity_at_300_k_mm2_per_s": 0.294, "by_temperature_w_per_m_k": {"100 K": 0.323, "150 K": 0.445, "200 K": 0.54, "250 K": 0.612, "300 K": 0.667, "400 K": 0.74, "500 K": 0.784, "600 K": 0.811}}, "minimum_thermal_conductivity": {"method": "Cahill and Pohl's formula, for comparison, with the speeds of sound from Voigt's averages of VASP's r²SCAN+rVV10 elastic constants. For those a learned potential proposed how the ions follow a strain.", "known_error": "For about 75 oxides and nitrides, the value at 300 K was a median 1.0 times the measured one, and 0.7 to 1.6 for eight in ten. Such cells' Young's moduli average about a fifth under the measured ones, so the speeds are probably a tenth low.", "longitudinal_and_transverse_speeds_km_per_s": [5.03, 2.73], "at_300_k_w_per_m_k": 0.96, "at_high_temperature_w_per_m_k": 1.1}, "thermodynamics": {"method": "Our harmonic sums over the same r²SCAN+rVV10 modes of our DFT code, at constant volume.", "known_error": "They weren't checked against measurements. They leave out anharmonicity, expansion, the glass transition and the configurational entropy.", "heat_capacity_j_per_g_k": {"100 K": 0.126, "150 K": 0.19, "200 K": 0.243, "250 K": 0.285, "300 K": 0.318, "400 K": 0.364, "500 K": 0.393, "600 K": 0.411}, "vibrational_entropy_at_300_k_j_per_k_and_mole_of_atoms": 17.6, "zero_point_energy_mev_per_atom": 82.5}, "vibrations": {"method": "Our sums over the same harmonic r²SCAN+rVV10 modes and Allen–Feldman diffusivities of our DFT code, with the cells pooled. A participation ratio is 1 where all atoms share a mode's energy equally.", "known_error": "They weren't checked against measurements. In four cells of various glasses, VASP's wavenumbers agreed within about 5 cm⁻¹ (root mean square). So small a cell describes the lowest band poorly, and overstates a localised mode's participation ratio.", "columns": ["per cent of the modes", "their mean diffusivity in mm²/s", "per cent of the conductivity at 300 K", "their mean participation ratio at Γ", "per cent of the infrared intensity at Γ, by the Born charges of every cell"], "by_wavenumber_per_cm": {"0 to 100": [8.5, 0.52, 21.6, 0.19, 0.7], "100 to 200": [16.3, 0.317, 24.6, 0.26, 3.3], "200 to 300": [13.1, 0.248, 14.2, 0.35, 8.5], "300 to 400": [12.3, 0.266, 13.0, 0.35, 11.3], "400 to 500": [12.1, 0.25, 10.3, 0.32, 14.2], "500 to 600": [10.7, 0.247, 7.6, 0.29, 13.9], "600 to 700": [6.9, 0.25, 4.1, 0.23, 10.1], "700 to 800": [5.4, 0.19, 1.9, 0.18, 8.3], "800 to 900": [5.5, 0.161, 1.3, 0.14, 10.7], "900 to 1000": [5.1, 0.17, 1.0, 0.13, 10.1], "1000 to 1100": [3.1, 0.164, 0.4, 0.07, 6.6], "1100 to 1200": [0.9, 0.076, 0.0, 0.03, 2.1], "1200 to 1300": [0.1, 0.006, 0.0, 0.02, 0.1], "1300 to 1400": [0.1, 0.015, 0.0, 0.02, 0.1]}}, "dielectric_response": {"method": "Perturbation theory in r²SCAN+rVV10 by our DFT code, on a shifted 2×2×2 mesh, with the ions' part from the harmonic modes at Γ. One soft mode can dominate that part in a cell, so these are medians over every cell.", "known_error": "These weren't themselves checked against measurements. In 356 oxide cells both constants were a median 2% above those of a method in VASP, whose static constant erred by about 25% against measured oxides. That one was 1.6 to 1.8 times too high for five of nine films with much La or Zr, and only 0.4 to 0.6 of the four highest measured constants, those of Nb₂O₅, SrTa₂O₆, LaLuO₃ and a bismuth borate.", "electronic_dielectric_constant": 4.19, "static_dielectric_constant": 14.4, "mean_born_charges_e": {"Hf": 4.72, "N": -2.68, "O": -2.3, "Si": 3.45}}, "run_times": ["r²SCAN+rVV10 relaxation, perturbation theory with a field and Allen–Feldman sums in our DFT code, 6 runs (97 to 105 atoms): 611 to 869 s each on 16 vCPUs (AMD EPYC)."]}